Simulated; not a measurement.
{"formula": "Hg3VO2F6", "space_group": "C2/m", "property": "effective masses", "method": {"name": "r²SCAN+U+rVV10 without spin–orbit coupling or phonons, as the bare bands' conductivity masses, averaged over each edge's carriers at 300 K", "program": "The DFT code and BoltzTraP2 26.3.1", "known_error": "We have no test on magnets, whose masses depend strongly on the functional and the U."}, "notes": ["A carrier's mass is the harmonic mean over directions.", "The distance to the next band is the least at one k-point, among the states within 0.1 eV of the edge.", "A density-of-states mass is that of one band with both spins which would hold as many carriers.", "Spin–orbit coupling on its heavy atoms can change the masses markedly.", "The moments are held in their order, which a real crystal may have lost at 300 K. Another order, even of nearly the same energy, can halve or double a heavy mass.", "These masses can depend strongly on the U, and with the same U two codes differed by a quarter in one of our tests. Real carriers in such a crystal may hop as small polarons, which are left out.", "Coordinates of k are in the reciprocal axes of the conventional cell.", "The remaining notes are on the crystal's structure and ground state.", "In our tests on five chlorides and bromides, the gap in r²SCAN with a U was up to 1.5 eV too narrow. We have tested no fluoride, whose gap may be several eV too narrow.", "r²SCAN+U+rVV10 can choose the wrong magnetic order, or give one to a crystal that really has none.", "A U can give moments to a compound with one d electron that really has none, as it does the metal SrVO₃, and VO₂, whose ions really pair.", "With a U, an order of the d orbitals can distort a crystal far more than it really does."], "caution": "Some of these results are doubtful; see the notes after them.", "structure": {"cell": {"a": 8.595, "b": 7.186, "c": 5.602, "beta": 103.08}, "sites": [["Hg", "2a", 0, 0, 0], ["Hg", "4f", 0.25, 0.25, 0.5], ["V", "2b", 0, 0.5, 0], ["O", "4i", 0.1613, 0, 0.3367], ["F", "4i", 0.2827, 0, 0.853], ["F", "8j", 0.0359, 0.3228, 0.7829]], "relaxed_in": "r²SCAN+U+rVV10 (U = 1 eV on V)", "starting_structure": "a calculated one, made by putting other elements into a structure from the Materials Project or the Crystallography Open Database and relaxing it with the learned potential PET-OMat"}, "values": {"electron_mass_mₑ": 1.2, "electron_masses_by_direction_mₑ": {"at 23° from [101]": 0.91, "along b": 0.93, "along [10−1]": 4.3}, "electron_mass_within_layers_mₑ": 0.92, "electron_density_of_states_mass_mₑ": 0.93, "effective_density_of_conduction_states_at_300_K_per_cm3": 2.2e+19, "conduction_bottom_at": "zone-boundary point k = (1, 0, −0.5)", "distance_to_the_next_conduction_band_of_its_spin_eV": 0.31, "distance_to_the_conduction_bottom_of_the_other_spin_eV": 0.11, "hole_mass_mₑ": 2.8, "hole_masses_by_direction_mₑ": {"at 19° from the normal to the ab plane": 1.7, "along b": 2.7, "at 19° from a": 8.1}, "hole_mass_within_layers_mₑ": 2.1, "hole_density_of_states_mass_mₑ": 1.9, "effective_density_of_valence_states_at_300_K_per_cm3": 6.7e+19, "valence_top_at": "Γ", "distance_to_the_next_valence_band_of_its_spin_eV": 0.23, "distance_to_the_valence_top_of_the_other_spin_eV": 0.28}, "ground_state": {"method": "r²SCAN+U+rVV10", "program": "dft", "energy_above_hull_meV_per_atom": 0, "magnetic_order": "ferromagnetic", "kind_of_order_is_decided_in_this_method": false}, "notes_on_the_results": {"notes": ["HSE06 puts the valence top at zone-boundary point k = (1, 0, −0.5), so the holes' masses may differ from these.", "The gap of these bands, 0.87 eV, is well under HSE06's, 2.47, but HSE06 can overstate the gaps of such compounds, so either may be the nearer.", "The remaining notes are on the crystal's structure and ground state.", "The crystal's structure is within 0.1 Å of space group R-3m.", "The crystal's relaxation began in space group R-3m with 12 atoms in the primitive cell, and didn't keep that symmetry.", "The magnetic order is undecided, since the lowest states are too close to rank with confidence."]}, "run_times": {"this_property": ["r²SCAN+U+rVV10 single point with band energies, 5 runs (12 atoms, 245 k-points, spin-polarised): from 21 s (bands at 97 k-points) to 79 s (bands at 320 k-points) on 16 vCPUs (Intel Xeon), summing to 5.0 min.", "BoltzTraP2, band interpolation and Boltzmann transport (12 atoms, 7 bands, 595 irreducible k-points): 13 s on 4 vCPUs (AMD EPYC).", "Together these used 81 vCPU-minutes."]}}